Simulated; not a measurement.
{"material": "A free film of tetragonal (P4₂/nmc) ZrO2 with (001) faces, 6 layers of cations thick, at its crystal's own lattice, with 1 × (O added as a peroxide) on each face of the cell", "series": ["A free film of tetragonal (P4₂/nmc) ZrO2 with (001) faces, 6 layers of cations thick, at its crystal's own lattice, with both faces ended alike. What changes is the ending.", "A free film of a compound in the phase tetragonal (P4₂/nmc) with (001) faces, 6 layers of cations thick, at its crystal's own lattice, with 1 × (O added as a peroxide) on each face of the cell. What changes is the compound.", "A free film of ZrO2 with faces that come from the fluorite cube's {100}, 6 layers of cations thick, at its crystal's own lattice, with 1 × (O added as a peroxide) on each face of the cell. What changes is the phase and its face.", "A free film of tetragonal (P4₂/nmc) ZrO2 with (001) faces, 6 layers of cations thick, at its crystal's own lattice, with n × (O added as a peroxide) on each face of the cell. What changes is the number n."], "method": "Plane-wave PAW DFT in VASP 6.6.1, with static nuclei and a 600 eV cutoff, on a neutral periodic film of Zr12O26 with 14 Å of vacuum and a dipole correction. It was cut from the crystal's r²SCAN+rVV10 structure (indexed on a cell of 3.595, 3.595 and 5.204 Å at 90.0°, 90.0° and 90.0°), with a face of 5.084 × 5.084 Å at 90.0°. Energies are on a 2×2 k-mesh that is shifted off Γ. Levels are on a 2×2 one with Γ, which can miss a band's edge, and so are HSE06's energies, as differences from r²SCAN+rVV10's. One-shot HSE06 is HSE06's energy and levels on r²SCAN+rVV10's orbitals, without self-consistency. There is no vibrational energy, substrate or electrode. The learned potential PET-MAD, with an electrostatic term of ours, relaxed 369 arrangements of a face on 1 cut of the crystal, with the inside held, and then 18 whole films. It also relaxed 2 starts made from the forms that like films take at another thickness or strain, in a smaller cell or in a like compound. With steps from PET-MAD, r²SCAN+rVV10 relaxed 1 structure. No larger cell was searched, and no other phase unless this film or a like one fell into it. Every atom was free, with no symmetry. The other functionals' values are single points on that structure and on its crystal's. By our own marks, a film keeps its phase if at most a twentieth of its middle layers' bonds break, as few are new, and as vectors they lie within 0.3 Å of the crystal's on average, and keep 40% of the differences between their lengths. A bond that moves by over 1.2 Å counts as broken.", "known_errors": ["We have no measured energy for this sort of ending.", "The crystals' ionisation energies in HSE06, one-shot or self-consistent, against 9 from photoemission on oxides and GaN: 7% off on average (our mark is 10%), and 3 are too large in size; the changes between them are 71% off (mark 50%), and 24 of 27 go the right way. This missed our marks.", "A search with twice the effort, from another seed, found a lower form, by over 0.02 J/m², in 3 of 34 films with an ending or moved ions that keep their phase. The largest gain was 0.09 J/m², or 8% of their mean surface energy.", "The records give the forms so found, but a film with no such start may have missed as much.", "In PBEsol, Quantum ESPRESSO's energies for each area differ from VASP's by 1.1% on average, in 82 of our bare films.", "On average over the 319 of our bare ZrO2 films that had both, one-shot HSE06 differs from self-consistent HSE06 by 0.2% in the energy for each area, +0.05 eV (+0.6%) in the ionisation energy and +0.12 eV (+2.4%) in the gap."], "doubts": ["Some of these results are doubtful; see the notes after them."], "thickness_at_the_crystal's_density_nm": 1.56, "r²SCAN+rVV10_phase": "Of the 48 bonds that its middle has as cut, it has broken 0, and it has made 0 new. As vectors they lie 0.02 Å from the crystal's, and have 109% of the differences between their lengths. The coordination there is 6.4. So it keeps its phase.", "energies": {"about": "The film's energy over that of its crystal and the gases, for the area of its two faces, so it's their mean. The cell takes up 1 O2, as free molecules at 0 K.", "surface_energy_J_per_m2": {"r²SCAN+rVV10": 1.6, "r²SCAN": 1.418, "PBEsol": 1.28, "LDA": 1.38, "one-shot HSE06": 1.407, "HSE06": 1.401, "spread_as_percent_of_the_main_value": 20}, "the_compound's_usual_phase": "monoclinic (P2₁/c)", "the_film's_energy_over_that_phase's_crystal_and_the_gases_meV_per_cation": {"r²SCAN+rVV10": 491.1, "r²SCAN": 461.0, "PBEsol": 422.7, "LDA": 425.8, "one-shot HSE06": 474.9, "HSE06": 472.0}, "its_own_crystal's_part_of_that_meV_per_cation": {"r²SCAN+rVV10": 60.9, "r²SCAN": 79.8, "PBEsol": 78.7, "LDA": 54.7, "one-shot HSE06": 96.6, "HSE06": 95.3}, "coverage": "3.87 × (O added as a peroxide) per nm²", "energy_of_the_change_from_the_bare_film_eV": {"for": "each (O added as a peroxide)", "r²SCAN+rVV10": -0.078, "r²SCAN": 0.054, "PBEsol": -0.12, "LDA": -0.458, "one-shot HSE06": 0.222, "HSE06": 0.206, "methods_agree_on_the_sign": "no"}}, "r²SCAN+rVV10_stress": {"about": "The film's stress beyond its crystal's, as the mean of its two faces. It's positive where a face would shrink, and x is along the cell's first axis.", "surface_stress_N_per_m": {"xx": 2.22, "yy": 2.22, "xy": -5.88}}, "levels_eV": {"the_top's_vacuum_over_the_bottom's": {"r²SCAN+rVV10": 0.0, "r²SCAN": 0.0, "PBEsol": 0.0, "LDA": 0.0, "HSE06": 0.0}, "about_the_edges": "Against the vacuum beside each face. The film's own edges are its last filled and first empty levels, wherever in the film they lie. The crystal's edges are those of the bulk, placed by the mean potential at the middle layers' cations, so they leave out surface states and confinement.", "the_film's_own_edges": {"r²SCAN+rVV10": {"top": {"ionisation_energy": 7.3, "electron_affinity": 3.57}, "bottom": {"ionisation_energy": 7.3, "electron_affinity": 3.56}, "gap": 3.73}, "one-shot HSE06": {"top": {"ionisation_energy": 8.2, "electron_affinity": 3.08}, "bottom": {"ionisation_energy": 8.2, "electron_affinity": 3.08}, "gap": 5.12}, "HSE06": {"top": {"ionisation_energy": 8.2, "electron_affinity": 3.21}, "bottom": {"ionisation_energy": 8.2, "electron_affinity": 3.21}, "gap": 4.99}}, "the_crystal's_edges": {"r²SCAN+rVV10": {"top": {"ionisation_energy": 8.19, "electron_affinity": 3.62}, "bottom": {"ionisation_energy": 8.19, "electron_affinity": 3.61}, "gap": 4.58}, "one-shot HSE06": {"top": {"ionisation_energy": 8.92, "electron_affinity": 3.12}, "bottom": {"ionisation_energy": 8.92, "electron_affinity": 3.11}, "gap": 5.8}, "HSE06": {"top": {"ionisation_energy": 8.95, "electron_affinity": 3.24}, "bottom": {"ionisation_energy": 8.95, "electron_affinity": 3.24}, "gap": 5.71}}, "change_in_the_crystal's_ionisation_energy_from_the_bare_film_as_the_faces'_mean": {"r²SCAN+rVV10": 0.07, "one-shot HSE06": 0.08, "HSE06": 0.09, "methods_agree_on_the_sign": "yes"}, "a_triplet's_energy_over_this_state_in_r²SCAN+rVV10": "about 3.9. "}, "r²SCAN+rVV10_structure": {"about": "Coordinations are Hoppe's effective ones, with their weighted bond lengths. An anion's charge is Bader's, with its hydrogens'. A face's anions are those down to 1.2 Å under its outer layer of cations.", "space_group_within_0.05_A": "P2/c", "its_cut_leaves_two_like_faces": true, "the_crystal": {"coordination": 6.7, "bond_A": 2.156, "bader_charge_e": 2.69, "anions": ["8 O on 4 cations at 2.23 Å, -1.34 e"]}, "layers_of_cations_from_the_top": {"coordination": [5.9, 6.3, 6.4, 6.4, 6.3, 5.9], "bond_A": [2.122, 2.139, 2.147, 2.147, 2.139, 2.122], "bader_charge_e": [2.62, 2.68, 2.68, 2.68, 2.68, 2.62]}, "spacings_between_them_A": [2.6, 2.613, 2.608, 2.613, 2.6], "their_changes_from_the_crystal's_percent": [-0.1, 0.4, 0.2, 0.4, -0.1], "each_face's_anions_and_any_foreign_ones_inside": {"top": ["1 O on 2 cations at 2.01 Å, -1.22 e", "2 O on 4 cations at 2.23 Å, -1.33 e", "2 O of a peroxide on 2 cations at 2.22 Å, -0.69 e"], "bottom": ["1 O on 2 cations at 2.01 Å, -1.22 e", "2 O on 4 cations at 2.23 Å, -1.33 e", "2 O of a peroxide on 2 cations at 2.22 Å, -0.69 e"]}, "cell_A": [[5.084, 0.0, 0.0], [0.0, 5.084, 0.0], [0.0, 0.0, 29.1]], "fractional_positions": {"O": "0.8473 0.3574 0.7594; 0.6395 0.1497 0.7594; 0.2434 0.7536 0.7565; 0.7434 0.7536 0.6904; 0.2434 0.2536 0.6904; 0.7434 0.2536 0.6693; 0.2434 0.7537 0.6687; 0.7432 0.7539 0.5997; 0.2432 0.2539 0.5996; 0.7433 0.2540 0.5800; 0.2433 0.7540 0.5797; 0.7435 0.7548 0.5097; 0.2436 0.2548 0.5096; 0.7436 0.2548 0.4904; 0.2436 0.7548 0.4903; 0.7437 0.7539 0.4203; 0.2438 0.2540 0.4200; 0.7439 0.2539 0.4003; 0.2438 0.7539 0.4003; 0.7446 0.7542 0.3313; 0.2446 0.2542 0.3307; 0.7448 0.2542 0.3096; 0.2447 0.7542 0.3096; 0.7448 0.7542 0.2435; 0.3486 0.3581 0.2406; 0.1409 0.1504 0.2406", "Zr": "0.4905 0.5065 0.7239; 0.9964 0.0007 0.7239; 0.9919 0.5026 0.6346; 0.4944 0.0051 0.6346; 0.4936 0.5047 0.5448; 0.9942 0.0044 0.5448; 0.4945 0.0042 0.4552; 0.9939 0.5044 0.4552; 0.4932 0.5033 0.3654; 0.9957 0.0057 0.3654; 0.9918 0.5072 0.2761; 0.4977 0.0013 0.2761"}}, "notes_on_the_results": {"doubts": ["The bare film that its change counts from is only metastable, 0.03 J/m² over one that has left the phase, in r²SCAN+rVV10."]}, "run_times": ["a crystal's r²SCAN+rVV10 relaxation in VASP, with steps from PET-MAD, 2 runs (12 atoms): 274 to 305 s each on 16 vCPUs (AMD EPYC).", "a search of the faces with the learned potential PET-MAD, 5 runs (36 to 38 atoms): 118 to 293 s each on 16 vCPUs (AMD EPYC, Intel Xeon).", "a film's r²SCAN+rVV10 relaxation in VASP, with steps from PET-MAD, 3 runs (36 to 38 atoms): 565 to 1,031 s each on 16 vCPUs (AMD EPYC, Intel Xeon).", "relaxations with the learned potential PET-MAD, 5 runs (36 to 38 atoms): 35 to 49 s each on 8 vCPUs (AMD EPYC, Intel Xeon).", "a film's single points in VASP, in r²SCAN+rVV10, r²SCAN, PBEsol and the LDA, with Bader's charges by critic2, 2 runs (36 to 38 atoms): 641 to 1,035 s each on 16 vCPUs (AMD EPYC).", "a film's r²SCAN+rVV10 single point in VASP, as a triplet (38 atoms): 974 s on 16 vCPUs (AMD EPYC).", "a film's one-shot HSE06 single point in VASP, after one in r²SCAN+rVV10, 2 runs (36 to 38 atoms): 365 to 607 s each on 16 vCPUs (Intel Xeon).", "a film's HSE06 single point in VASP, after one in r²SCAN+rVV10, 2 runs (36 to 38 atoms): 2,101 to 2,298 s each on 32 vCPUs (AMD EPYC).", "a crystal's single points in VASP, in r²SCAN+rVV10, r²SCAN, PBEsol and the LDA, with Bader's charges by critic2 (12 atoms): 151 s on 8 vCPUs (AMD EPYC).", "a crystal's one-shot HSE06 single point in VASP, after one in r²SCAN+rVV10, 3 runs (12 atoms): 97 to 197 s each on 8 vCPUs (AMD EPYC).", "a crystal's HSE06 single point in VASP, after one in r²SCAN+rVV10 (12 atoms): 714 s on 16 vCPUs (AMD EPYC).", "a crystal's single points in VASP, in r²SCAN+rVV10, r²SCAN, PBEsol and the LDA, with Bader's charges by critic2, 2 runs (12 atoms): 155 to 179 s each on 16 vCPUs (AMD EPYC).", "a crystal's HSE06 single point in VASP, after one in r²SCAN+rVV10, 2 runs (12 atoms): 952 to 1,148 s each on 32 vCPUs (AMD EPYC).", "a molecule's r²SCAN+rVV10 relaxation in VASP, with steps from PET-MAD, and its single points in the other functionals (2 atoms): 832 s on 16 vCPUs (AMD EPYC)."]}